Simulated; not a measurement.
{"formula": "MgZr6Zn", "space_group": "Pm-3", "property": "orbital make-up of the electronic states", "method": {"name": "r²SCAN, with Löwdin's projections of the states", "program": "our DFT code", "known_error": "In our tests on 61 crystals, our DFT code and VASP agreed within 0.05 eV on a centre and 1 point on a share nine times in ten, but another choice of orbitals often changes a share by 10 to 60% of itself, and typically moves a centre by 0.1 eV, or by 0.3 for an early metal's d and 0.7 for a metal's p."}, "notes": ["Our DFT code projects the states on free atoms' orbitals, made orthogonal by Löwdin's method, and our own script averages over energy, so counts and shares are approximate.", "A shell's centre is the mean energy of the middle 80% of its filled states, over all its element's atoms, and its marks are the means around their 10% and 90% points. Its count includes its share of the bonds, so a formally empty shell has one too.", "In our tests against measurement (in arXiv:1505.05245 and arXiv:2007.11150), r²SCAN put the d states of Zn and Cd 1.6 to 3.2 eV too high.", "Energies are from the Fermi level, and states are counted down to −17 eV. A shell may have gaps between its marks, so its centre is a mean and needn't be a level. Weight in a distant band can pull a mark far out, and the centre too.", "Densities of states are of both spins, and are converged to about 5%, except beside narrow peaks and in dips. Those at the Fermi level are averaged over about 0.1 eV, so beside a steep edge they take in its tail.", "The rest of the states lies in shells that aren't named, such as most elements' outer s, or in no orbital, as between the atoms. Most metals' empty p shells aren't projected on, so their neighbours' counts and shares take in part of that weight."], "values": {"filled_shells": {"Zr 4d": {"electrons_per_atom": 3.3, "centre_eV": -1.14, "lower_mark_eV": -2.8, "upper_mark_eV": -0.2}, "Zn 3d": {"electrons_per_atom": 9.9, "centre_eV": -6.79, "lower_mark_eV": -6.8, "upper_mark_eV": -6.8}}, "states_at_the_fermi_level_per_eV_per_atom": 1.07, "mean_states_per_eV_per_atom_in_ranges_from_the_fermi_level": {"−1.5 to 0 eV": 1.24, "−0.3 to 0 eV": 1.31, "0 to 0.3 eV": 0.49, "0 to 1.5 eV": 1.02}, "shares_at_the_fermi_level_percent": {"Zr 4d": 89, "the rest": 11}, "states_at_the_fermi_level_per_eV_per_atom_of_its_element": {"Zr 4d": 1.27, "Zn 3d": 0.014}}, "structure": {"cell": {"a": 5.572}, "sites": [["Mg", "1a", 0, 0, 0], ["Zr", "6f", 0.254, 0, 0.5], ["Zn", "1b", 0.5, 0.5, 0.5]], "relaxed_in": "r²SCAN", "starting_structure": "a calculated one from the Alexandria database"}, "ground_state": {"method": "r²SCAN", "program": "our DFT code", "energy_above_hull_meV_per_atom": 90, "magnetic_order": "none"}, "repeats": [{"of": "the analysis of the shells", "report": ["Our own script projected VASP's r²SCAN states of our DFT code's structure on free atoms' orbitals, made orthogonal by Löwdin's method, so counts and shares are approximate.", "Filled states per atom, of the shells that this analysis covers, with their centre, and in brackets their mean energies around the 10% and the 90% mark: Zr 4d, 3.3 electrons at −1.14 eV (−2.80 to −0.20); Zn 3d, 9.9 electrons at −6.81 eV (−6.84 to −6.76).", "Energies are from the Fermi level, and states are counted down to −17 eV. A shell may have gaps between its marks, and a little weight in a distant band can pull either one far out."]}, {"of": "the analysis of the Fermi level", "report": ["Our own script projected VASP's r²SCAN states of our DFT code's structure on free atoms' orbitals, made orthogonal by Löwdin's method, so counts and shares are approximate.", "States at the Fermi level, per eV and per atom of each element: Zr 4d 1.311 and Zn 3d 0.013. So the states there are 89% Zr 4d and 11% in other orbitals.", "All the states, of both spins, per eV and atom: 1.108 at the Fermi level. Below it they average 1.312 over 0.3 eV and 1.243 over 1.5 eV, and above it 0.481 and 1.022.", "Within 1.5 eV of the Fermi level, and averaged over about 0.1 eV, that density is highest (1.88) at +1.00 eV, and stays above half of that from +0.38 to +1.18 eV. It is lowest (0.28) at the upper end of that range."]}], "notes_on_the_results": {"notes": ["Within 1.5 eV of the Fermi level the density of states, per eV and atom and averaged over about 0.1 eV, is highest (1.88) at +1.00 eV. It stays above half of that from +0.38 to +1.18 eV. Within 1.5 eV of the Fermi level it is lowest (0.28) at the upper end of that range."]}, "run_times": {"this_property": ["Our DFT code, r²SCAN single point with density of states (8 atoms, 7×7×7 k-mesh, 12×12×12 k-mesh for the density of states): 37 s on 4 vCPUs (Intel Xeon)."]}}